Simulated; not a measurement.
{"formula": "ZrRu", "space_group": "Pm-3m", "property": "relaxed structure and ground state", "method": {"name": "BLYP", "program": "dft", "in_general": "The crystal is relaxed with density functional theory in a plane-wave PAW code, using BLYP, a GGA functional, with spin. DFT starts from a learned potential's guess (PET-MAD or PET-OMat) where that lies near the starting structure, and from the starting structure too where the guess goes far. A few collinear magnetic orders are tried wherever a moment survives, and the relaxation keeps the starting symmetry unless such an order lowers it. All this is at 0 K, for perfectly ordered crystals, without zero-point energy, spin–orbit coupling, a Hubbard U or long-range dispersion forces."}, "structure": {"cell": {"a": 3.313}, "sites": [["Zr", "1a", 0, 0, 0], ["Ru", "1b", 0.5, 0.5, 0.5]], "relaxed_in": "BLYP", "starting_structure": "a measured one from the Crystallography Open Database", "before_relaxation": {"space_group": "Pm-3m", "cell": {"a": 3.25}, "sites": [["Zr", "1a", 0, 0, 0], ["Ru", "1b", 0.5, 0.5, 0.5]]}}, "values": {"volume_Å3_per_atom": 18.18, "density_g_per_cm3": 8.78, "formation_energy_eV_per_atom": -0.708, "band_gap_eV": 0.0, "magnetic_order": "none"}, "measured": ["Measured at an unlisted temperature: a = 3.250 Å (Zeitschrift für Metallkunde 54, 455, 1963; COD 1539013). The relaxed volume is 5.9% larger."], "notes_on_the_results": {"notes": ["Relaxed ZrRu: space group Pm-3m, 2 atoms in the primitive cell, 18.18 Å³ per atom, 8.78 g/cm³", "Neighbours: Zr has 8 Ru at 2.87 Å and 6 Zr at 3.31 Å. Ru has 8 Zr at 2.87 Å and 6 Ru at 3.31 Å.", "Formation energy: −0.708 eV per atom, from hcp Zr (space group P6_3/mmc) and hcp Ru (space group P6_3/mmc).", "Magnetism: no moments. No lower state came from starting with parallel spins.", "Band gap (BLYP): none, so it is a metal. The density of states at the Fermi level, averaged over about 0.1 eV, is 0.32 per eV per atom."]}, "run_times": {"this_calculation": ["BLYP single point, 4 runs (2 atoms): from 1 s (1,458 k-points, light settings) to 3 s (1,458 k-points, spin-polarised, light settings) on 4 vCPUs, summing to 7 s.", "BLYP relaxation, 2 runs (2 atoms): 5 s (2,916 k-points, 5 steps) and 10 s (5,488 k-points, 4 steps) on 4 vCPUs (Intel Xeon).", "BLYP single point with band energies (2 atoms, 1,372 k-points, bands at 204 k-points): 3 s on 4 vCPUs (AMD EPYC).", "Together these used 1.7 vCPU-minutes."]}}